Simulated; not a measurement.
{"material": "amorphous Zr₈₈Ti₁₂ oxide", "family": "amorphous high-κ oxides", "design": {"base": "Zr", "second": "Ti", "second_percent": 12, "third": null, "third_percent": 0, "fourth": null, "fourth_percent": 0, "nitrogen": 0}, "nominal_atomic_percent": {"O": 66.67, "Ti": 4.0, "Zr": 29.33}, "method": "One cell of this glass, which learned potentials quenched from the melt and DFT then relaxed. One cell's values scatter about the glass's. Springs kept the hot anions from pairing. So fast a quench leaves more disorder than a real glass has, and the composition may really crystallise or unmix. VASP then calculated the cells in r²SCAN+rVV10 at one k-point, without spin. A cell counts as relaxed if no force is over 0.15 eV/Å. A learned potential proposes how the ions follow a strain or a field, and directions in which it slides are pinned. That can leave one cell's modulus a fifth too high. The moduli are Voigt's averages, an upper bound. Neighbours are counted within 1.32 times the cation's usual distance to its three nearest anions, and their means are over the cations. The mean bond length averages each kind of bond's median. The formation energy is from the elements' crystals and molecules, whose runs had their own cutoff and k-meshes, with no correction. The electrons' responses are plain r²SCAN's. The spectrum is of independent electrons on a finer mesh, with the empty bands raised by HSE06's shift. Tauc's line is fitted where α is 30,000 to 200,000 per cm, and no gap is given where it ends well below the cells' lowest transitions. The index is at 633 nm, from ε∞ in a finite field, with that spectrum's dispersion.", "check_against_measurements": {"summary": "Against measurements on dense films and bulk glasses of oxides and oxynitrides, this method's mean error, and its root-mean-square error in a change, were: density 1% low and 5% (45 cases); Young's modulus 18% low and 21% (29 cases); index 1% high and 3% (34 cases); dielectric constant κ 3% low and 37% (76 cases); Tauc gap 13% low and 23% (31 cases, and 1 with no value). Over amorphous materials of all sorts, they were 1% high and 2% for 50 bond lengths, and 1% high and 13% for 53 coordination numbers. No formation energy or thermal conductivity was compared.", "properties": {"density": {"bar": "met", "least_change_taken_as_resolved": "12%"}, "Young's modulus": {"bar": "missed, with an error in a change of 21% (23% among films), against a bar of 11% and 64% for predicting no change", "least_change_taken_as_resolved": "26%"}, "refractive index": {"bar": "missed, with an error in a change of 4.1% among films, against a bar of 3.5% and 19% for predicting no change", "least_change_taken_as_resolved": "7%"}, "dielectric constant κ": {"bar": "missed, with an error in a change of 37% (45% among films), against a bar of 15% and 90% for predicting no change", "least_change_taken_as_resolved": "57%"}, "Tauc gap": {"bar": "missed, with an error in a change of 23%, against a bar of 9% and 39% for predicting no change", "least_change_taken_as_resolved": "26%"}, "mean bond length": {"bar": "missed, with an error in a change of 2.7% among films, against a bar of 2% and 22% for predicting no change", "least_change_taken_as_resolved": "4%"}, "mean coordination number": {"bar": "missed, with an error in a change of 13% (15% among films), against a bar of 10% and 69% for predicting no change", "least_change_taken_as_resolved": "17%"}}}, "known_limit": "In the comparison with measurements, five of nine films with much La or Zr had a calculated κ of 1.6 to 1.8 times the measured one, though two of LaLuO₃ had a third too little. So a rise in κ that comes from adding either may not be real.", "atoms_in_the_cell": {"O": 66, "Ti": 4, "Zr": 29}, "density_g_per_cm3": 5.616, "youngs_modulus_gpa": 157.306, "mean_coordination": 6.818, "mean_bond_length_angstrom": 2.142, "formation_energy_ev_per_atom": -3.637, "static_dielectric_constant": 27.99, "refractive_index": 2.275, "tauc_gap_ev": 4.323, "bulk_modulus_gpa": 141.319, "shear_modulus_gpa": 59.836, "electronic_dielectric_constant": 4.978, "hse06_gap_between_levels_at_gamma_ev": 4.324, "failures": [], "structure_from_the_learned_potential": {"cubic_cell_side_angstrom": 10.501, "positions_angstrom": {"O": [[8.596, 6.977, 8.469], [3.846, 1.925, 6.071], [0.089, 2.923, 2.983], [4.298, 10.172, 4.444], [6.732, 4.867, 1.276], [2.856, 4.382, 2.73], [2.154, 6.977, 7.623], [7.057, 2.41, 9.689], [4.314, 9.129, 6.937], [4.208, 0.77, 8.562], [1.444, 0.366, 5.28], [4.591, 6.317, 7.521], [5.058, 4.037, 6.188], [4.858, 2.324, 0.985], [0.686, 4.894, 1.489], [7.35, 10.299, 4.755], [7.763, 7.355, 1.707], [1.946, 0.001, 9.859], [1.898, 6.22, 9.811], [1.535, 1.564, 7.62], [2.274, 8.292, 5.2], [1.499, 1.337, 1.423], [1.476, 9.752, 2.963], [5.265, 4.961, 3.859], [4.389, 3.304, 9.049], [6.282, 0.547, 7.058], [3.877, 10.063, 1.676], [10.088, 4.675, 7.915], [9.498, 2.132, 7.591], [1.974, 3.19, 10.123], [10.255, 7.317, 6.479], [9.57, 10.223, 6.659], [1.971, 8.256, 0.827], [1.723, 3.08, 4.891], [7.176, 2.908, 6.946], [9.953, 6.095, 3.184], [2.737, 5.478, 5.206], [10.009, 1.169, 10.205], [9.745, 6.714, 0.135], [4.381, 7.292, 1.837], [2.196, 4.198, 7.504], [10.295, 4.767, 5.342], [8.738, 2.563, 1.434], [8.366, 2.531, 4.808], [4.192, 8.719, 9.703], [1.529, 9.488, 7.498], [4.219, 5.155, 0.177], [2.001, 6.811, 3.028], [9.29, 4.174, 10.31], [6.099, 10.284, 0.164], [8.057, 10.091, 9.122], [5.739, 2.43, 4.101], [7.759, 5.199, 3.645], [9.58, 8.386, 4.195], [7.574, 5.569, 6.329], [4.611, 7.476, 4.58], [7.201, 7.637, 4.38], [6.033, 9.127, 2.656], [3.388, 1.824, 3.301], [6.689, 8.414, 7.076], [7.345, 0.8, 2.349], [9.123, 9.6, 1.194], [0.057, 8.811, 9.443], [6.488, 7.843, 9.657], [9.776, 0.457, 3.441], [6.651, 4.831, 9.057]], "Ti": [[5.058, 8.935, 0.917], [3.294, 6.913, 6.046], [5.682, 3.928, 0.16], [8.816, 1.91, 3.138]], "Zr": [[9.015, 6.447, 4.97], [0.384, 9.068, 5.536], [3.262, 1.717, 10.234], [8.334, 3.721, 8.618], [0.695, 3.307, 6.717], [1.448, 1.387, 3.534], [0.113, 0.339, 8.386], [5.814, 9.644, 8.569], [0.769, 9.895, 0.999], [5.798, 9.019, 5.339], [7.923, 0.948, 0.262], [3.065, 8.504, 3.228], [8.458, 8.223, 10.172], [6.807, 4.032, 5.055], [2.28, 8.457, 9.227], [0.296, 2.99, 0.787], [8.114, 9.268, 3.049], [5.182, 0.886, 2.919], [1.06, 4.897, 3.706], [6.083, 6.532, 3.006], [0.042, 6.516, 8.417], [2.589, 5.932, 1.296], [5.226, 2.4, 7.448], [3.013, 0.192, 6.58], [8.077, 1.063, 6.276], [3.828, 3.541, 4.493], [6.645, 6.544, 7.914], [8.916, 5.534, 1.501], [3.331, 5.166, 8.705]]}}, "structure_relaxed_by_dft": {"cubic_cell_side_angstrom": 10.48, "positions_angstrom": {"O": [[8.547, 6.887, 8.486], [3.841, 1.924, 6.073], [0.095, 2.927, 2.958], [4.266, 10.162, 4.464], [6.689, 4.889, 1.276], [2.854, 4.388, 2.714], [2.135, 6.951, 7.607], [7.031, 2.422, 9.646], [4.292, 9.071, 6.937], [4.21, 0.752, 8.558], [1.412, 0.378, 5.259], [4.561, 6.288, 7.512], [5.062, 4.037, 6.201], [4.859, 2.285, 0.986], [0.681, 4.904, 1.474], [7.378, 10.276, 4.75], [7.728, 7.357, 1.705], [1.925, 10.47, 9.833], [1.861, 6.205, 9.785], [1.526, 1.542, 7.6], [2.289, 8.305, 5.205], [1.552, 1.365, 1.395], [1.513, 9.757, 2.94], [5.259, 4.942, 3.879], [4.358, 3.278, 9.064], [6.234, 0.523, 7.001], [3.879, 10.054, 1.657], [10.108, 4.655, 7.873], [9.461, 2.129, 7.628], [1.949, 3.206, 10.066], [10.205, 7.299, 6.501], [9.566, 10.211, 6.654], [1.954, 8.229, 0.816], [1.717, 3.084, 4.867], [7.158, 2.884, 6.928], [9.925, 6.102, 3.172], [2.744, 5.485, 5.193], [9.995, 1.151, 10.238], [9.715, 6.703, 0.147], [4.383, 7.27, 1.836], [2.243, 4.147, 7.424], [10.281, 4.766, 5.323], [8.677, 2.641, 1.436], [8.401, 2.502, 4.82], [4.177, 8.717, 9.708], [1.53, 9.466, 7.481], [4.183, 5.141, 0.176], [1.993, 6.819, 3.035], [9.285, 4.183, 10.243], [6.132, 10.234, 0.187], [8.046, 10.095, 9.075], [5.759, 2.407, 4.111], [7.747, 5.168, 3.633], [9.582, 8.383, 4.193], [7.585, 5.516, 6.352], [4.614, 7.459, 4.572], [7.199, 7.608, 4.38], [5.997, 9.13, 2.706], [3.398, 1.839, 3.306], [6.678, 8.385, 7.054], [7.35, 0.799, 2.336], [9.107, 9.562, 1.175], [0.042, 8.774, 9.4], [6.457, 7.827, 9.621], [9.785, 0.467, 3.313], [6.583, 4.812, 9.037]], "Ti": [[5.06, 8.909, 0.922], [3.305, 6.914, 6.044], [5.661, 3.925, 0.154], [8.799, 1.929, 3.114]], "Zr": [[9.005, 6.431, 4.974], [0.385, 9.036, 5.57], [3.233, 1.699, 10.224], [8.319, 3.773, 8.543], [0.696, 3.275, 6.699], [1.456, 1.399, 3.512], [0.105, 0.331, 8.396], [5.786, 9.623, 8.542], [0.76, 9.886, 1.012], [5.803, 9.017, 5.315], [7.898, 0.977, 0.252], [3.077, 8.496, 3.232], [8.43, 8.201, 10.154], [6.804, 4.002, 5.047], [2.278, 8.435, 9.195], [0.292, 3.003, 0.764], [8.117, 9.238, 3.033], [5.175, 0.908, 2.896], [1.066, 4.897, 3.688], [6.066, 6.506, 3.004], [0.039, 6.495, 8.448], [2.569, 5.943, 1.287], [5.214, 2.392, 7.457], [3.012, 0.173, 6.52], [8.06, 1.051, 6.291], [3.815, 3.547, 4.52], [6.603, 6.527, 7.892], [8.887, 5.509, 1.512], [3.292, 5.129, 8.682]]}}, "run_times": ["melt and quench on the learned potential PET-MAD-S 1.6 (with VASP's single points, to correct its pressure), 6 runs (99 atoms): 3,525 to 5,193 s each on 4 vCPUs (Intel Xeon).", "r²SCAN+rVV10 relaxation in VASP, 6 runs (99 atoms): 268 to 583 s each on 16 vCPUs (AMD EPYC, Intel Xeon).", "r²SCAN response to a field in VASP, 4 runs (99 atoms): 1,448 to 2,965 s each on 16 vCPUs (AMD EPYC).", "r²SCAN+rVV10 force constants in VASP, 4 runs (99 atoms): 513 to 1,031 s each on 16 vCPUs (AMD EPYC, Intel Xeon).", "r²SCAN+rVV10 elastic constants in VASP, 6 runs (99 atoms): 944 to 2,569 s each on 16 vCPUs (AMD EPYC, Intel Xeon).", "HSE06 levels in VASP, 4 runs (99 atoms): 163 to 235 s each on 16 vCPUs (AMD EPYC, Intel Xeon).", "r²SCAN optical spectrum in VASP, 4 runs (99 atoms): 522 to 876 s each on 16 vCPUs (AMD EPYC, Intel Xeon)."]}